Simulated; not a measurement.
{"series": "Loss of X from GeMeX3 as a radical, in the gas", "what_changes": "the ligand X", "about": "These values are gathered from the members' own records, and the series may have further members that aren't given here. A pair of members is compared in the methods that have both. The methods disagree on it if two put it in opposite orders, each by more than any stated margin, and it's otherwise too close to tell if one is within that margin. Signs are counted likewise. A percentage is null where the mean size is within the margin. Agreement between methods doesn't show that they're right.", "quantities": [{"quantity": "the reaction's enthalpy at 298 K, in kJ/mol", "methods_and_checks": ["Single points, in Gaussian bases, on PBE0-D3(BJ) structures, with shared vibrational and spin–orbit terms. CCSD(T) is in a triple-zeta basis, with MP2's correction to quadruple zeta. A member may never have been made. The check that follows covers only the members that are marked as within it. On 36 measured main-group bond enthalpies (nearly all to H, halogens or alkyls, and none of them to Ga or In), ωB97M-V is off by a mean of 10 kJ/mol (3.1%), and passes the marks that were set beforehand."], "members": [{"member": "GeH3Me (X = H)", "note": "It's within the check.", "ωB97M-V": 352.2, "PBE0-D3(BJ)": 342.2, "r²SCAN-D4": 344.1, "ωB97M(2)": 357.5, "CCSD(T)": 358.3}, {"member": "GeMeF3 (X = F)", "note": "It's within the check.", "ωB97M-V": 533.9, "PBE0-D3(BJ)": 522.9, "r²SCAN-D4": 529.9, "ωB97M(2)": 541.2, "CCSD(T)": 546.4}, {"member": "GeMeCl3 (X = Cl)", "note": "It's within the check.", "ωB97M-V": 391.0, "PBE0-D3(BJ)": 387.0, "r²SCAN-D4": 384.4, "ωB97M(2)": 396.9, "CCSD(T)": 392.6}, {"member": "GeMe(NH2)3 (X = NH2, amido)", "ωB97M-V": 366.5, "PBE0-D3(BJ)": 353.7, "r²SCAN-D4": 339.6, "ωB97M(2)": 376.1, "CCSD(T)": 372.8}, {"member": "GeMe(NMe2)3 (X = NMe2, dimethylamido)", "ωB97M-V": 309.5, "PBE0-D3(BJ)": 291.6, "r²SCAN-D4": 269.5, "ωB97M(2)": 319.1, "CCSD(T)": 320.0}, {"member": "GeMe(OH)3 (X = OH, hydroxo)", "ωB97M-V": 442.2, "PBE0-D3(BJ)": 430.3, "r²SCAN-D4": 426.2, "ωB97M(2)": 452.3, "CCSD(T)": 453.5}, {"member": "GeMe(OMe)3 (X = OMe, methoxo)", "ωB97M-V": 379.9, "PBE0-D3(BJ)": 361.9, "r²SCAN-D4": 354.0, "ωB97M(2)": 392.8, "CCSD(T)": 399.9}], "agreement": {"margin": 4.0, "all methods": {"on_each_member's_sign": {"agree": 7, "disagree": 0}, "on_each_pair's_order": {"agree": 19, "disagree": 2}}, "PBE0-D3(BJ) against ωB97M-V": {"on_each_member's_sign": {"agree": 7, "disagree": 0}, "on_each_pair's_order": {"agree": 21, "disagree": 0}, "mean_difference": -12.2, "mean_absolute_difference_as_percent_of_the_mean_size": 3.1, "mean_absolute_difference_in_changes_between_members_as_percent_of_their_mean_size": 6.8}, "r²SCAN-D4 against ωB97M-V": {"on_each_member's_sign": {"agree": 7, "disagree": 0}, "on_each_pair's_order": {"agree": 20, "disagree": 1}, "mean_difference": -18.2, "mean_absolute_difference_as_percent_of_the_mean_size": 4.6, "mean_absolute_difference_in_changes_between_members_as_percent_of_their_mean_size": 19.0}, "ωB97M(2) against ωB97M-V": {"on_each_member's_sign": {"agree": 7, "disagree": 0}, "on_each_pair's_order": {"agree": 21, "disagree": 0}, "mean_difference": 8.67, "mean_absolute_difference_as_percent_of_the_mean_size": 2.2, "mean_absolute_difference_in_changes_between_members_as_percent_of_their_mean_size": 3.8}, "CCSD(T) against ωB97M-V": {"on_each_member's_sign": {"agree": 7, "disagree": 0}, "on_each_pair's_order": {"agree": 20, "disagree": 1}, "mean_difference": 9.76, "mean_absolute_difference_as_percent_of_the_mean_size": 2.5, "mean_absolute_difference_in_changes_between_members_as_percent_of_their_mean_size": 8.3}}}, {"quantity": "the length of the bond that breaks, in Å", "methods_and_checks": ["Relaxed in PBE0-D3(BJ), in the DFT code. On 33 measured gas-phase bond lengths, PBE0-D3(BJ) is off by a mean of 0.009 Å (0.5%), and passes the marks that were set beforehand."], "members": [{"member": "GeH3Me (X = H)", "PBE0-D3(BJ)": 1.53}, {"member": "GeMeF3 (X = F)", "PBE0-D3(BJ)": 1.709}, {"member": "GeMeCl3 (X = Cl)", "PBE0-D3(BJ)": 2.133}, {"member": "GeMe(NH2)3 (X = NH2, amido)", "PBE0-D3(BJ)": 1.836}, {"member": "GeMe(NMe2)3 (X = NMe2, dimethylamido)", "PBE0-D3(BJ)": 1.837}, {"member": "GeMe(OH)3 (X = OH, hydroxo)", "PBE0-D3(BJ)": 1.769}, {"member": "GeMe(OMe)3 (X = OMe, methoxo)", "PBE0-D3(BJ)": 1.771}]}]}